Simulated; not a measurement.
{"material": "ZnO with Ca on 25% of the cation sites, as a (0001) film at -3% biaxial strain", "series": ["ZnO with 12 X on cation sites, in a cell of 48 formula units, as a film at -3% strain: the element X changes", "ZnO with n Ca on cation sites, in a cell of 48 formula units, as a film at -3% strain: the number n changes", "ZnO with 12 Ca on cation sites, in a cell of 48 formula units, as a film: the strain changes"], "method": "Plane-wave PAW DFT in our DFT code, with static nuclei, in a neutral periodic cell of 48 formula units, Zn36Ca12O48. Structures were searched with the learned potential PET-MAD, which also proposed the steps, and relaxed on r²SCAN+rVV10's forces at the k-point (¼, ¼, ¼). Values in r²SCAN, PBEsol and LDA are each relaxed again in that functional, on its own lattice, and HSE06's are single points on the r²SCAN+rVV10 structures. Energies, gaps and charges are taken on four k-points that include Γ, after a search for lower electronic states, which also tries spin in the main method, and in the others if the gap is narrow. A gap is between the last filled and the first empty level there, a defect's included. The smooth cutoff is centred at 570 eV, or 510 eV in HSE06. The film is a bulk cell with no surfaces, whose plane is held at this strain from the same composition's stress-free wurtzite phase (positive is tensile). Its height is free. The cations are in one fixed quasi-random arrangement. Coordinations are Hoppe's effective ones, with their weighted bond lengths. The dopants' and vacancies' sites aren't searched again in the reversed state, so it can differ in energy. Uniform reversal is a climbing elastic band on which the columns of atoms along c are held in step. The atoms are otherwise free. A barrier is its top over the starting state. That top wasn't tested for a second unstable direction, so a lower way may lie beside it. The polarisation is half the charge that a reversal moves along c, by Berry phases. Those phases, and the images' and the reversed state's energies, are at (¼, ¼, ¼). The steepest slope is the field along c at which the band's own path would run downhill throughout. Nothing is relaxed in a field, so it only estimates the intrinsic coercive field. Real films switch by nuclei and moving walls, at lower fields. The free path holds no atoms, and its barrier depends on the cell's size. It was searched with PET-MAD, on which its way between the saddles rests. The other methods have only the saddle that is highest in the main one.", "known_errors": ["The checks against measurements give mean differences, for r²SCAN+rVV10 unless another method is named. Our marks were set beforehand. A value's is in brackets, and changes between compositions or stresses have to be within 50% of their size, with 80% going the right way.", "The polarisation, against the remanent one of AlScN, AlBN, AlYN, AlGdN, GaScN and ZnMgO films: 7% off on 15 values (mark 10%); the changes are 37% off; 6 of 6 go the right way. This met our marks.", "The steepest slope of a uniform reversal's energy against its polarisation, in stress-free cells, against alloy films' coercive fields: 4.0 times as large on 9 values (mark 50%). This missed our marks. In clamped AlScN it's 6 times. Films switch by nuclei and moving walls.", "That slope's relative changes, against those of coercive fields: the changes are 39% off; 12 of 14 go the right way. This met our marks.", "Barriers have no measured values. Other dopants weren't checked, nor the effects of vacancies.", "VASP's r²SCAN+rVV10 differs by 1% on 6 barriers (of 228 meV per formula unit on average).", "In undoped crystals, on 24 barriers (of 409 meV per formula unit on average), the differences from the RPA are 3% for r²SCAN+rVV10, 4% for r²SCAN, 8% for PBEsol, 4% for LDA and 2% for HSE06.", "The free path is searched twice, the second time harder, and the lower sound one is kept. ", "Our DFT code warns that the Berry phases' mesh is coarse, but 2×2×4 k-points changed 7 polarisations by 0.2% at most.", "Another quasi-random arrangement of the dopants changed 12 uniform barriers by 4% on average, and 19 meV per formula unit at most."], "starting_state": {"r²SCAN+rVV10": {"a_A": 3.269, "c_A": 5.419, "c_over_a": 1.658, "mean_u": 0.3739, "least_and_most_buckling_of_a_column_A": [0.43, 0.78], "volume_per_cation_site_A3": 25.08, "by_element": {"Zn": {"coordination": 4.0, "bond_A": 1.963, "bader_charge_e": 1.27}, "Ca": {"coordination": 4.0, "bond_A": 2.202, "bader_charge_e": 1.53}, "O": {"coordination": 3.7, "bond_A": 1.995, "bader_charge_e": -1.33}}, "mean_stress_in_the_plane_GPa": -4.3}, "gap_eV": {"r²SCAN+rVV10": 1.86, "HSE06": 3.16}}, "uniform_reversal": {"by the layered hexagonal structure": {"motion": "Each buckled layer flattens, and buckles the other way.", "barrier_meV_per_formula_unit": {"r²SCAN+rVV10": 276.2, "r²SCAN": 267.9, "PBEsol": 260.8, "LDA": 285.2, "HSE06": 286.7}, "polarisation_uC_per_cm2": {"r²SCAN+rVV10": 85.5, "r²SCAN": 85.2, "PBEsol": 86.5, "LDA": 88.8}, "steepest_slope_as_a_field_there_and_back_MV_per_cm": {"r²SCAN+rVV10": [32.4, 33.5], "r²SCAN": [32.2, 34.1], "PBEsol": [31.7, 34.3], "LDA": [34.4, 36.6]}, "reversed_state's_energy_meV_per_formula_unit": {"r²SCAN+rVV10": 5.9, "r²SCAN": 5.6, "PBEsol": 4.9, "LDA": 5.4}, "r²SCAN+rVV10": {"anions'_mean_travel_against_the_cations_A": 1.37, "effective_charge_of_an_anion_over_that_travel_e": -1.95, "images": {"charge_switched_uC_per_cm2": [0.0, 1.0, 2.6, 5.1, 11.4, 26.8, 46.4, 65.3, 82.3, 101.1, 123.5, 146.1, 163.1, 168.3, 170.1, 171.1], "energy_meV_per_formula_unit": [0.0, 2.0, 9.1, 23.9, 53.6, 125.4, 214.3, 265.0, 276.3, 271.2, 224.7, 122.5, 45.8, 20.1, 8.4, 5.9], "largest_force_left_eV_per_A": 0.06}}, "top": {"r²SCAN+rVV10": {"a_A": 3.269, "c_A": 5.448, "c_over_a": 1.666, "mean_u": 0.4936, "least_and_most_buckling_of_a_column_A": [0.02, 0.05], "volume_per_cation_site_A3": 25.21, "by_element": {"Zn": {"coordination": 3.4, "bond_A": 1.895, "bader_charge_e": 1.25}, "Ca": {"coordination": 4.4, "bond_A": 2.215, "bader_charge_e": 1.54}, "O": {"coordination": 3.1, "bond_A": 1.93, "bader_charge_e": -1.32}}, "mean_stress_in_the_plane_GPa": -11.6}, "gap_eV": {"r²SCAN+rVV10": 1.71, "HSE06": 2.93}}}}, "lowest_free_path_found": {"search": "PET-MAD relaxed 10 paths, towards 1 reversed state. The one that was kept, by its r²SCAN+rVV10 top, began as the route by the layered hexagonal structure, taken by single columns. It has 20 high summits in PET-MAD, of which r²SCAN+rVV10 refined 1.", "barrier_meV_per_formula_unit": {"r²SCAN+rVV10": 52.7, "r²SCAN": 48.2, "PBEsol": 48.1, "LDA": 54.5, "HSE06": 46.0}, "r²SCAN+rVV10": {"barrier_eV_per_cell": 2.53, "barrier_over_the_lowest_uniform_one": 0.19, "columns_at_the_top": {"under a fifth of the way": 13, "on their way": 1, "over four fifths of the way": 10}}, "top": {"r²SCAN+rVV10": {"a_A": 3.269, "c_A": 5.51, "c_over_a": 1.685, "mean_u": 0.488, "least_and_most_buckling_of_a_column_A": [-0.81, 0.84], "volume_per_cation_site_A3": 25.5, "by_element": {"Zn": {"coordination": 3.9, "bond_A": 1.955, "bader_charge_e": 1.27}, "Ca": {"coordination": 4.1, "bond_A": 2.223, "bader_charge_e": 1.54}, "O": {"coordination": 3.6, "bond_A": 1.989, "bader_charge_e": -1.33}}, "mean_stress_in_the_plane_GPa": -4.7}, "gap_eV": {"r²SCAN+rVV10": 1.7, "HSE06": 2.98}}}, "changes": {"from": "ZnO with Ca on 25% of the cation sites, as a (0001) film at 0% biaxial strain", "the barrier to uniform reversal by the layered hexagonal structure, in meV per formula unit": {"r²SCAN+rVV10": 121.5, "r²SCAN": 103.9, "PBEsol": 95.1, "LDA": 114.3, "HSE06": 87.1, "methods_agree_on_the_sign": "yes"}, "the barrier on the lowest free path found, in meV per formula unit": {"r²SCAN+rVV10": 6.5, "r²SCAN": 6.6, "PBEsol": 7.8, "LDA": 8.1, "HSE06": 8.0, "methods_agree_on_the_sign": "yes"}, "the polarisation that reverses by the layered hexagonal structure, in μC/cm²": {"r²SCAN+rVV10": 15.6, "r²SCAN": 14.9, "PBEsol": 14.3, "LDA": 15.4, "methods_agree_on_the_sign": "yes"}}, "r²SCAN+rVV10_structure_at_the_top_by_the_layered_hexagonal_structure": {"cell_A": [[9.808, 0.0, 0.0], [0.0, 11.325, 0.0], [0.0, 0.0, 10.895]], "fractional_positions": {"Zn": "0.0128 0.0167 0.9663; 0.1458 0.2522 0.9163; 0.0029 0.1723 0.2160; 0.2010 0.4080 0.2681; 0.9975 0.0116 0.4445; 0.1716 0.2410 0.4978; 0.9776 0.1744 0.6743; 0.1777 0.4180 0.6755; 0.0143 0.4882 0.9536; 0.9809 0.6766 0.2671; 0.1619 0.9280 0.2161; 0.0184 0.4975 0.4694; 0.1420 0.7628 0.4769; 0.9795 0.6648 0.6817; 0.1457 0.9214 0.7274; 0.3199 0.1703 0.2204; 0.5250 0.3959 0.2324; 0.5054 0.2426 0.4872; 0.3275 0.5063 0.9709; 0.4852 0.7343 0.9560; 0.5182 0.9149 0.2267; 0.5075 0.7476 0.5256; 0.5227 0.9076 0.7306; 0.8244 0.2452 0.9783; 0.6648 0.1573 0.1958; 0.6722 0.0116 0.4718; 0.8276 0.2509 0.4218; 0.6727 0.1681 0.7304; 0.8527 0.4127 0.7153; 0.6858 0.5027 0.9908; 0.8081 0.7438 0.9745; 0.8387 0.9124 0.2466; 0.6971 0.4884 0.4756; 0.8036 0.7484 0.4645; 0.6899 0.6668 0.7424; 0.8401 0.9210 0.6705", "Ca": "0.1013 0.7663 0.9746; 0.3647 0.0000 0.0030; 0.4836 0.2685 0.9720; 0.3482 0.9705 0.4505; 0.3296 0.1430 0.7203; 0.5245 0.4326 0.7318; 0.2771 0.6615 0.2221; 0.3690 0.5176 0.4797; 0.3069 0.6939 0.7373; 0.7051 0.9844 0.9556; 0.8823 0.4263 0.2019; 0.6221 0.6579 0.2353", "O": "0.9889 0.0118 0.2349; 0.1627 0.2576 0.2038; 0.9966 0.1769 0.4706; 0.1834 0.4058 0.4649; 0.0028 0.0098 0.6693; 0.1453 0.2573 0.7043; 0.9773 0.1677 0.9132; 0.1753 0.4093 0.9721; 0.0704 0.5301 0.2494; 0.1072 0.7710 0.1844; 0.9873 0.6671 0.4710; 0.1459 0.9136 0.4139; 0.0061 0.5001 0.6667; 0.1034 0.7637 0.7600; 0.9439 0.6325 0.9710; 0.1667 0.9455 0.0219; 0.3474 0.0075 0.2348; 0.4900 0.2393 0.1915; 0.3412 0.1607 0.5042; 0.5432 0.4003 0.5168; 0.3297 0.9474 0.7147; 0.5111 0.2439 0.7588; 0.3053 0.1647 0.9305; 0.5029 0.4564 0.9395; 0.3732 0.4906 0.2628; 0.4464 0.7736 0.2592; 0.3182 0.7071 0.4979; 0.5394 0.9122 0.5310; 0.3292 0.5111 0.6842; 0.5214 0.7318 0.7153; 0.3082 0.6719 0.9585; 0.5184 0.8919 0.9188; 0.6763 0.9860 0.1808; 0.8309 0.2403 0.2278; 0.6576 0.1649 0.4170; 0.8547 0.4193 0.4215; 0.6906 0.0047 0.7412; 0.8135 0.2607 0.6658; 0.6649 0.1651 0.0007; 0.8508 0.4046 0.9901; 0.6737 0.4787 0.1802; 0.8111 0.7508 0.2741; 0.6390 0.6442 0.4540; 0.8322 0.9220 0.4636; 0.7223 0.5127 0.7801; 0.8189 0.7561 0.6584; 0.6476 0.6728 0.0188; 0.8940 0.8853 0.9465"}}, "run_times": ["one route's r²SCAN+rVV10 relaxations and elastic bands in our DFT code, with starts and steps from PET-MAD (96 atoms): 1,873 s on 8 vCPUs (AMD EPYC 9755).", "a search for paths with PET-MAD, and its r²SCAN+rVV10 saddles in our DFT code, 2 runs (96 atoms): 1,706 to 5,854 s each on 16 vCPUs (Intel Xeon 6975P-C, Intel Xeon Platinum 8124M).", "r²SCAN+rVV10 single points in our DFT code, with a search for lower electronic states and Bader charges (96 atoms): 444 s on 8 vCPUs (AMD EPYC 9755).", "the phases, bands and saddle relaxed again in r²SCAN, in our DFT code, with steps from PET-MAD (96 atoms): 1,124 s on 8 vCPUs (AMD EPYC 9755).", "r²SCAN single points in our DFT code, with a search for lower electronic states (96 atoms): 118 s on 8 vCPUs (AMD EPYC 9755).", "the phases, bands and saddle relaxed again in PBEsol, in our DFT code, with steps from PET-MAD (96 atoms): 1,030 s on 8 vCPUs (AMD EPYC 9755).", "PBEsol single points in our DFT code, with a search for lower electronic states (96 atoms): 108 s on 8 vCPUs (AMD EPYC 9755).", "the phases, bands and saddle relaxed again in LDA, in our DFT code, with steps from PET-MAD (96 atoms): 1,150 s on 8 vCPUs (AMD EPYC 9755).", "LDA single points in our DFT code, with a search for lower electronic states (96 atoms): 86 s on 8 vCPUs (AMD EPYC 9755).", "HSE06 single points in our DFT code, with a search for lower electronic states (96 atoms): 30 s on one H100.", "r²SCAN+rVV10 single points in our DFT code, with a search for lower electronic states and Berry phases (96 atoms): 250 s on 8 vCPUs (AMD EPYC 9755).", "r²SCAN single points in our DFT code, with a search for lower electronic states and Berry phases (96 atoms): 330 s on 8 vCPUs (AMD EPYC 9755).", "PBEsol single points in our DFT code, with a search for lower electronic states and Berry phases (96 atoms): 191 s on 8 vCPUs (AMD EPYC 9755).", "LDA single points in our DFT code, with a search for lower electronic states and Berry phases (96 atoms): 246 s on 8 vCPUs (AMD EPYC 9755)."]}